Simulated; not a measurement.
{"subject": "A step of wet etching: the Si–Si bond of Si(SiH₃)F₂–SiH₃, attacked in water by F⁻, with 3 further water molecules", "context": "The cluster is a free molecule that stands for one site of silicon, with no lattice to hold it. The etchant is met in ammonium fluoride and buffered HF. Clusters and etchants are crossed systematically, so this needn't be a workable etch, and one step's rate isn't a film's etch rate.", "cluster_smiles": "F[Si:1](F)([SiH3])[SiH3:2]", "etchant_smiles": "[F-:3]", "numbered_atoms": "1 is the centre, 2 leaves it, and 3 or an atom like it attacks. Protons on N, O, S and halogens are free to move, so the names are of the starting forms.", "total_charge": -1, "method": {"search": "A learned potential (OrbMol-v2), with a correction for the solvent that we fitted to DFT, searched at random for the complexes, intermediates and saddles, with protons passing directly or by way of the other molecules. It kept only paths on which the named etchant breaks the named bond, though a water may bind the centre too, and which leave the cluster's other bonds whole. So an attack by another of the molecules, on another bond or on a capping group may be faster. Most of that search ran on a quicker network that we taught to copy the potential, which then refined the lowest. All structures are closed shells, so no path by way of radicals, or of the solid's own electrons and holes, was searched.", "structures_and_vibrations": "B3LYP-D4 in PySCF, in a C-PCM continuum of water with SMD's radii (but at least 2 Å for metals), then converged the lowest candidates, followed each saddle downhill to both its ends by relaxations in short steps, and gave the vibrations, by differences of its forces. Its basis is def2-SVP on H to F, and def2-TZVP on heavier atoms without the main groups' f functions, with diffuse functions on N, chalcogens and halogens. Every structure, vibration and energy here is from DFT or beyond. ", "energies": "Final energies are single points by PySCF, in the def2-TZVPD basis with density fitting, in SMD's continuum of water at 25 °C, with SMD18's radii for Br and I and at least 2 Å for each metal. Elements past Kr have def2's scalar-relativistic core potentials, and there is no other relativity, no spin–orbit coupling and no counterpoise correction. The second continuum is C-PCM, with 1.2 times the van der Waals radii (1.32 Å for H, and at least 2.4 Å for metals) and no surface tensions. The values in a vacuum are on the same structures. There most ions with two or more negative charges don't bind their last electrons, which only the basis holds in. CCSD(T) is a composite estimate of its basis limit in a vacuum, with ωB97M-V's solvation energy added: Hartree–Fock in quadruple zeta, MP2's correlation extrapolated from triple and quadruple zeta (both by PySCF), and Psi4's DLPNO-CCSD(T) less its local MP2 in triple zeta, with its normal cut-offs, but for a tight one on pairs and looser ones on triples. The bases are jun-cc-pV(n+d)Z for H, B to F and Al to Cl, cc-pwCVnZ for the d block, and aug-cc-pwCVnZ less its highest diffuse shell for the heavier p block, with core potentials from Cu on. The d block's outer cores and the heavier p block's d shells are correlated, and other cores are frozen. On 14 small reactions of ours, the local approximation was 0.014 eV (0.6% of their mean size) from canonical CCSD(T) on average, and at most 0.04 eV (3%), and bound every complex a little too weakly.", "charges_and_bond_orders": "Charges, Wiberg's bond orders (both in intrinsic atomic orbitals) and frontier levels are ωB97M-V's in SMD. Atoms are numbered by their lines in that point's own structure, and angles are in degrees.", "free_energies": "A free energy adds to each method's energy the zero-point and thermal terms of a rigid rotor and harmonic oscillator, with Grimme's free-rotor entropy for soft modes, at 1 mol/L. Each state is the lowest arrangement that was found for it, with no symmetry number or entropy of conformers, so values are for one bond. Changes of conformer and of hydrogen bonds, the moves of protons away from an intermediate's centre or within the reactants' and products' complexes, and a metal's uptake of water are all taken to be fast.", "barriers_and_rates": "The barrier is the largest rise in free energy along the path, from the separate reactants, their complex, or any intermediate that is reached before that rise's top. B3LYP-D4, with estimated thermal terms, judges which minima off the path are so reached. But where such a minimum seemed deep enough to raise the barrier, and its way in lay within about 30 kJ/mol of that top, ωB97M-V at 25 °C settles it for all methods. Every method's barrier is along the path that is lowest by ωB97M-V, which needn't be its own lowest. Rates are Eyring's, with no tunnelling or recrossing. The continuum is that of pure water at 25 °C at every temperature, which is a rough stand-in for a hot or concentrated bath, and its own entropy is counted in the energy. Bringing molecules together costs a gas's entropy here, so a barrier from the separate reactants probably grows too fast with temperature, by roughly 15 kJ/mol in 100 K, and these rates give no reliable activation energy."}, "known_errors": "These calculations missed their check against measurements, in every method. On 31 measured rates of molecules in water, ωB97M-V's barriers are 13 kJ/mol (17%) off on average, which is over a hundredfold in rate. It orders 49 of 53 clearly different pairs of molecules' rates rightly, but its differences are about as far off as the measured ones are large. Against 19 etch rates of Si, Ge and their compounds, each taken as one site's barrier, it's 27 kJ/mol (30%) off, and orders only 16 of 21 clear pairs rightly, so it doesn't predict selectivities. Its 22 activation energies are 30 kJ/mol (51%) too low on average. No molecule tested an oxidation, fluoride's attack on Si, or any bond of Si or Ge but Si–O, and nothing tested HfO₂, ZrO₂, a low-k film or any III–V compound but AlN. For Si–Si and Si–H bonds, ωB97M-V's barriers are 4 kJ/mol (5%) off on average against five etch rates of silicon, in baths with no oxidant. In our own tests, three new searches in place of the one, with an earlier and less thorough way of following them up, moved 102 barriers by 4 kJ/mol (6%) on average, 13 of them by over 10, and by at most 26. Converging and vibrating the structures again in a triple-zeta basis on every atom moved 21 smaller cases' barriers by 1.2 kJ/mol (1.4%) on average, and by at most 4. The forces leave out the grid's response. Adding it, on a finer grid, moved 34 structures' free energies by 0.3 kJ/mol on average (0.4% of a typical barrier), and by at most 3.", "separate_reactants": {"about": "The zero of every level is the cluster alone at 1 mol/L, and the etchant together with its waters at 1 mol/L, each in the continuum.", "cluster": {"centre": "Si2", "centre's_charge": 1.17, "centre's_neighbours": [{"atoms": "Si2–Si5", "group": "SiH₃, which leaves", "length_ang": 2.356, "bond_order": 0.94, "charge": 0.35}, {"atoms": "Si2–F1", "group": "F", "length_ang": 1.63, "bond_order": 0.62, "charge": -0.58, "hydrogen_bonds_accepted": 0, "angle_from_the_leaving_atom": 108}, {"atoms": "Si2–F3", "group": "F", "length_ang": 1.63, "bond_order": 0.62, "charge": -0.58, "hydrogen_bonds_accepted": 0, "angle_from_the_leaving_atom": 108}, {"atoms": "Si2–Si4", "group": "SiH₃", "length_ang": 2.356, "bond_order": 0.94, "charge": 0.35, "angle_from_the_leaving_atom": 120}], "highest_filled_eV": -9.652, "lowest_empty_eV": 0.825}, "etchant_with_its_waters": {"molecules": "F⁻ + 3 H₂O", "highest_filled_eV": -11.043, "imaginary_modes_counted_as_real_per_cm": ["44i"]}}, "mechanism": "associative: the centre takes a new group, and the bond breaks afterwards", "lowest_path_found": [{"point": "the reactants' complex", "molecules": "Si₃H₆F₂ + F⁻ + 3 H₂O", "free_energy_at_25_C_kJ_per_mol": {"ωB97M-V": 28.2, "PBE0-D3(BJ)": 33.5, "r²SCAN-D4": 28.5, "LC-ωPBE-D3(BJ)": 33.3, "CCSD(T)": 35.2, "ωB97M-V in C-PCM": 27.4}, "energy_without_thermal_terms_by_ωB97M-V_kJ_per_mol": -36.8, "centre": "Si2", "centre's_charge": 1.15, "centre's_neighbours": [{"atoms": "Si2–Si5", "group": "SiH₃, which leaves", "length_ang": 2.348, "bond_order": 0.94, "charge": 0.35}, {"atoms": "Si2–F1", "group": "F", "length_ang": 1.638, "bond_order": 0.6, "charge": -0.58, "hydrogen_bonds_accepted": 1, "angle_from_the_leaving_atom": 112}, {"atoms": "Si2–F3", "group": "F", "length_ang": 1.653, "bond_order": 0.58, "charge": -0.61, "hydrogen_bonds_accepted": 0, "angle_from_the_leaving_atom": 105}, {"atoms": "Si2–Si4", "group": "SiH₃", "length_ang": 2.349, "bond_order": 0.94, "charge": 0.36, "angle_from_the_leaving_atom": 123}]}, {"point": "held point 1", "what": "No lower saddle was found for this part, in which Si2–F6 forms. In its place this is the structure relaxed with Si2–F6 held apart, from which DFT falls to the bonded side when it's let go.", "force_left_on_that_bond_eV_per_ang": 0.11, "free_energy_at_25_C_kJ_per_mol": {"ωB97M-V": 26.4, "PBE0-D3(BJ)": 32.2, "r²SCAN-D4": 25.9, "LC-ωPBE-D3(BJ)": 30.1, "CCSD(T)": 30.8, "ωB97M-V in C-PCM": 31.0}, "energy_without_thermal_terms_by_ωB97M-V_kJ_per_mol": -33.0, "note": "By ωB97M-V, with the thermal terms, it lies under a neighbouring minimum, and so is no barrier from that side.", "centre": "Si2", "centre's_charge": 1.16, "centre's_neighbours": [{"atoms": "Si2–Si5", "group": "SiH₃, which leaves", "length_ang": 2.353, "bond_order": 0.94, "charge": 0.36}, {"atoms": "Si2–F1", "group": "F", "length_ang": 1.633, "bond_order": 0.62, "charge": -0.59, "hydrogen_bonds_accepted": 0, "angle_from_the_leaving_atom": 109}, {"atoms": "Si2–F3", "group": "F", "length_ang": 1.636, "bond_order": 0.61, "charge": -0.59, "hydrogen_bonds_accepted": 0, "angle_from_the_leaving_atom": 106}, {"atoms": "Si2–Si4", "group": "SiH₃", "length_ang": 2.354, "bond_order": 0.94, "charge": 0.35, "angle_from_the_leaving_atom": 123}, {"atoms": "Si2–F6", "group": "F", "length_ang": 3.276, "bond_order": 0, "charge": -0.67, "hydrogen_bonds_accepted": 3, "angle_from_the_leaving_atom": 63}], "other_imaginary_modes_counted_as_real_per_cm": ["19i"]}, {"point": "intermediate 1", "what": "an adduct", "molecules": "Si₃H₆F₃⁻ + 3 H₂O", "free_energy_at_25_C_kJ_per_mol": {"ωB97M-V": -9.9, "PBE0-D3(BJ)": -1.8, "r²SCAN-D4": -7.6, "LC-ωPBE-D3(BJ)": -1.6, "CCSD(T)": -2.3, "ωB97M-V in C-PCM": -13.5}, "energy_without_thermal_terms_by_ωB97M-V_kJ_per_mol": -80.2, "centre": "Si2", "centre's_charge": 1.21, "centre's_neighbours": [{"atoms": "Si2–Si5", "group": "SiH₃, which leaves", "length_ang": 2.356, "bond_order": 0.92, "charge": 0.3}, {"atoms": "Si2–F1", "group": "F", "length_ang": 1.74, "bond_order": 0.46, "charge": -0.66, "hydrogen_bonds_accepted": 0, "angle_from_the_leaving_atom": 90}, {"atoms": "Si2–F3", "group": "F", "length_ang": 1.671, "bond_order": 0.56, "charge": -0.59, "hydrogen_bonds_accepted": 1, "angle_from_the_leaving_atom": 117}, {"atoms": "Si2–Si4", "group": "SiH₃", "length_ang": 2.354, "bond_order": 0.92, "charge": 0.32, "angle_from_the_leaving_atom": 126}, {"atoms": "Si2–F6", "group": "F", "length_ang": 1.791, "bond_order": 0.41, "charge": -0.64, "hydrogen_bonds_accepted": 1, "angle_from_the_leaving_atom": 92}]}, {"point": "held point 2", "what": "No lower saddle was found for this part, in which Si2–Si5 breaks. In its place this is the structure relaxed with Si2–Si5 held apart, from which DFT falls to the bonded side when it's let go.", "force_left_on_that_bond_eV_per_ang": 0.03, "free_energy_at_25_C_kJ_per_mol": {"ωB97M-V": 42.7, "PBE0-D3(BJ)": 57.9, "r²SCAN-D4": 47.1, "LC-ωPBE-D3(BJ)": 70.7, "CCSD(T)": 52.8, "ωB97M-V in C-PCM": 36.5}, "energy_without_thermal_terms_by_ωB97M-V_kJ_per_mol": -16.6, "centre": "Si2", "centre's_charge": 1.64, "centre's_neighbours": [{"atoms": "Si2–Si5", "group": "SiH₃, which leaves", "length_ang": 3.819, "bond_order": 0.04, "charge": -0.29}, {"atoms": "Si2–F1", "group": "F", "length_ang": 1.621, "bond_order": 0.62, "charge": -0.59, "hydrogen_bonds_accepted": 0, "angle_from_the_leaving_atom": 85}, {"atoms": "Si2–F3", "group": "F", "length_ang": 1.604, "bond_order": 0.64, "charge": -0.57, "hydrogen_bonds_accepted": 0, "angle_from_the_leaving_atom": 71}, {"atoms": "Si2–Si4", "group": "SiH₃", "length_ang": 2.328, "bond_order": 0.94, "charge": 0.34, "angle_from_the_leaving_atom": 67}, {"atoms": "Si2–F6", "group": "F", "length_ang": 1.613, "bond_order": 0.63, "charge": -0.58, "hydrogen_bonds_accepted": 0, "angle_from_the_leaving_atom": 174}]}, {"point": "intermediate 2", "what": "an intermediate with the bond broken and a new group on the centre", "molecules": "Si₂H₃F₃ + SiH₃⁻ + 3 H₂O", "free_energy_at_25_C_kJ_per_mol": {"ωB97M-V": 41.9, "PBE0-D3(BJ)": 56.4, "r²SCAN-D4": 46.1, "LC-ωPBE-D3(BJ)": 70.5, "CCSD(T)": 52.1, "ωB97M-V in C-PCM": 34.1}, "energy_without_thermal_terms_by_ωB97M-V_kJ_per_mol": -20.9, "centre": "Si2", "centre's_charge": 1.64, "centre's_neighbours": [{"atoms": "Si2–Si5", "group": "SiH₃, which leaves", "length_ang": 3.818, "bond_order": 0.05, "charge": -0.29}, {"atoms": "Si2–F1", "group": "F", "length_ang": 1.62, "bond_order": 0.61, "charge": -0.59, "hydrogen_bonds_accepted": 0, "angle_from_the_leaving_atom": 71}, {"atoms": "Si2–F3", "group": "F", "length_ang": 1.606, "bond_order": 0.64, "charge": -0.58, "hydrogen_bonds_accepted": 0, "angle_from_the_leaving_atom": 83}, {"atoms": "Si2–Si4", "group": "SiH₃", "length_ang": 2.321, "bond_order": 0.94, "charge": 0.34, "angle_from_the_leaving_atom": 66}, {"atoms": "Si2–F6", "group": "F", "length_ang": 1.616, "bond_order": 0.62, "charge": -0.59, "hydrogen_bonds_accepted": 0, "angle_from_the_leaving_atom": 169}]}, {"point": "saddle 1", "what": "Between the two ends of its descents, Si2–O9 forms and H18 moves from O9 to Si5.", "unstable_mode_per_cm": "119i", "that_mode_mostly_changes": ["Si2–O9"], "free_energy_at_25_C_kJ_per_mol": {"ωB97M-V": 46.7, "PBE0-D3(BJ)": 58.1, "r²SCAN-D4": 46.5, "LC-ωPBE-D3(BJ)": 72.6, "CCSD(T)": 56.4, "ωB97M-V in C-PCM": 42.1}, "energy_without_thermal_terms_by_ωB97M-V_kJ_per_mol": -17.9, "centre": "Si2", "centre's_charge": 1.64, "centre's_neighbours": [{"atoms": "Si2–Si5", "group": "SiH₃, which leaves", "length_ang": 4.568, "bond_order": 0, "charge": -0.26}, {"atoms": "Si2–F1", "group": "F", "length_ang": 1.616, "bond_order": 0.62, "charge": -0.58, "hydrogen_bonds_accepted": 0, "angle_from_the_leaving_atom": 122}, {"atoms": "Si2–F3", "group": "F", "length_ang": 1.616, "bond_order": 0.62, "charge": -0.58, "hydrogen_bonds_accepted": 0, "angle_from_the_leaving_atom": 66}, {"atoms": "Si2–Si4", "group": "SiH₃", "length_ang": 2.332, "bond_order": 0.93, "charge": 0.34, "angle_from_the_leaving_atom": 66}, {"atoms": "Si2–F6", "group": "F", "length_ang": 1.649, "bond_order": 0.57, "charge": -0.61, "hydrogen_bonds_accepted": 0, "angle_from_the_leaving_atom": 141}, {"atoms": "Si2–O9", "group": "OH₂", "length_ang": 2.236, "bond_order": 0.23, "charge": -0.71, "hydrogen_bonds_accepted": 1, "angle_from_the_leaving_atom": 42}], "other_changing_bonds": [{"atoms": "Si5–H18", "length_ang": 2.227, "bond_order": 0.22}, {"atoms": "O9–H18", "length_ang": 1.034, "bond_order": 0.65}]}, {"point": "the products' complex", "molecules": "Si₂H₄OF₃⁻ + SiH₄ + 2 H₂O", "free_energy_at_25_C_kJ_per_mol": {"ωB97M-V": -130.2, "PBE0-D3(BJ)": -100.9, "r²SCAN-D4": -121.5, "LC-ωPBE-D3(BJ)": -110.4, "CCSD(T)": -119.4, "ωB97M-V in C-PCM": -134.4}, "energy_without_thermal_terms_by_ωB97M-V_kJ_per_mol": -197.5, "centre": "Si2", "centre's_charge": 1.65, "centre's_neighbours": [{"atoms": "Si2–Si5", "group": "SiH₄, which leaves", "length_ang": 4.172, "bond_order": 0, "charge": 0.57}, {"atoms": "Si2–F1", "group": "F", "length_ang": 1.781, "bond_order": 0.42, "charge": -0.64, "hydrogen_bonds_accepted": 1}, {"atoms": "Si2–F3", "group": "F", "length_ang": 1.717, "bond_order": 0.48, "charge": -0.66, "hydrogen_bonds_accepted": 0}, {"atoms": "Si2–Si4", "group": "SiH₃", "length_ang": 2.35, "bond_order": 0.87, "charge": 0.24}, {"atoms": "Si2–F6", "group": "F", "length_ang": 1.655, "bond_order": 0.58, "charge": -0.61, "hydrogen_bonds_accepted": 0}, {"atoms": "Si2–O8", "group": "OH", "length_ang": 1.658, "bond_order": 0.74, "charge": -0.93, "hydrogen_bonds_accepted": 0}]}], "barrier": {"at_25_C_kJ_per_mol": {"ωB97M-V": 56.6, "PBE0-D3(BJ)": 59.9, "r²SCAN-D4": 54.7, "LC-ωPBE-D3(BJ)": 74.2, "CCSD(T)": 58.7, "ωB97M-V in C-PCM": 55.6}, "range_over_the_methods_kJ_per_mol": 19.5, "that_range_as_percent_of_ωB97M-V's_barrier": 34, "by_ωB97M-V_it_runs": "from intermediate 1 to saddle 1", "its_parts_by_ωB97M-V_kJ_per_mol": {"energy_in_a_vacuum": 67.0, "the_continuum": -4.7, "zero_point_energy": -5.7, "thermal_enthalpy": -2.0, "minus_T_times_entropy": 2.0}, "the_same_rise_by_the_structures'_B3LYP-D4_kJ_per_mol": 76.3}, "rates": [{"celsius": 25, "barrier_by_ωB97M-V_kJ_per_mol": 56.6, "log10_of_the_rate_per_second_with_1_mol_per_L_of_etchant": {"ωB97M-V": 2.9, "PBE0-D3(BJ)": 2.3, "r²SCAN-D4": 3.2, "LC-ωPBE-D3(BJ)": -0.2, "CCSD(T)": 2.5, "ωB97M-V in C-PCM": 3.1}, "log10_of_the_dilute_rate_constant_from_the_separate_reactants_by_ωB97M-V_L_per_mol_s": 4.6}, {"celsius": 80, "barrier_by_ωB97M-V_kJ_per_mol": 57.5, "log10_of_the_rate_per_second_with_1_mol_per_L_of_etchant": {"ωB97M-V": 4.4, "PBE0-D3(BJ)": 2.7, "r²SCAN-D4": 4.4, "LC-ωPBE-D3(BJ)": 0.5, "CCSD(T)": 2.9, "ωB97M-V in C-PCM": 4.6}}], "another_path": {"mechanism": "associative: the centre takes a new group, and the bond breaks afterwards", "points": ["the reactants' complex", "held point 1", "intermediate 1", {"point": "saddle 2", "what": "Between the two ends of its descents, Si2–O8 forms and Si2–Si5 breaks.", "unstable_mode_per_cm": "44i", "that_mode_mostly_changes": ["Si2–O8", "Si2–Si5"], "free_energy_at_25_C_kJ_per_mol": {"ωB97M-V": 47.3, "PBE0-D3(BJ)": 62.7, "r²SCAN-D4": 51.6, "LC-ωPBE-D3(BJ)": 75.8, "CCSD(T)": 58.1, "ωB97M-V in C-PCM": 41.1}, "energy_without_thermal_terms_by_ωB97M-V_kJ_per_mol": -15.7, "centre": "Si2", "centre's_charge": 1.61, "centre's_neighbours": [{"atoms": "Si2–Si5", "group": "SiH₃, which leaves", "length_ang": 3.496, "bond_order": 0.11, "charge": -0.27}, {"atoms": "Si2–F1", "group": "F", "length_ang": 1.624, "bond_order": 0.61, "charge": -0.59, "hydrogen_bonds_accepted": 0, "angle_from_the_leaving_atom": 179}, {"atoms": "Si2–F3", "group": "F", "length_ang": 1.621, "bond_order": 0.61, "charge": -0.59, "hydrogen_bonds_accepted": 0, "angle_from_the_leaving_atom": 79}, {"atoms": "Si2–Si4", "group": "SiH₃", "length_ang": 2.315, "bond_order": 0.94, "charge": 0.35, "angle_from_the_leaving_atom": 70}, {"atoms": "Si2–F6", "group": "F", "length_ang": 1.609, "bond_order": 0.63, "charge": -0.57, "hydrogen_bonds_accepted": 0, "angle_from_the_leaving_atom": 78}, {"atoms": "Si2–O8", "group": "OH₂", "length_ang": 2.834, "bond_order": 0.07, "charge": -0.82, "hydrogen_bonds_accepted": 0, "angle_from_the_leaving_atom": 101}]}, {"point": "intermediate 3", "what": "an intermediate with the bond broken and a new group on the centre", "molecules": "Si₂H₅OF₃ + SiH₃⁻ + 2 H₂O", "free_energy_at_25_C_kJ_per_mol": {"ωB97M-V": 30.4, "PBE0-D3(BJ)": 38.7, "r²SCAN-D4": 26.8, "LC-ωPBE-D3(BJ)": 52.0, "CCSD(T)": 41.4, "ωB97M-V in C-PCM": 21.3}, "energy_without_thermal_terms_by_ωB97M-V_kJ_per_mol": -30.9, "centre": "Si2", "centre's_charge": 1.65, "centre's_neighbours": [{"atoms": "Si2–Si5", "group": "SiH₃, which leaves", "length_ang": 4.254, "bond_order": 0, "charge": -0.18}, {"atoms": "Si2–F1", "group": "F", "length_ang": 1.642, "bond_order": 0.59, "charge": -0.6, "hydrogen_bonds_accepted": 0, "angle_from_the_leaving_atom": 73}, {"atoms": "Si2–F3", "group": "F", "length_ang": 1.639, "bond_order": 0.6, "charge": -0.6, "hydrogen_bonds_accepted": 0, "angle_from_the_leaving_atom": 130}, {"atoms": "Si2–Si4", "group": "SiH₃", "length_ang": 2.347, "bond_order": 0.9, "charge": 0.28, "angle_from_the_leaving_atom": 70}, {"atoms": "Si2–F6", "group": "F", "length_ang": 1.702, "bond_order": 0.51, "charge": -0.64, "hydrogen_bonds_accepted": 0, "angle_from_the_leaving_atom": 139}, {"atoms": "Si2–O7", "group": "OH₂", "length_ang": 1.859, "bond_order": 0.44, "charge": -0.75, "hydrogen_bonds_accepted": 0, "angle_from_the_leaving_atom": 43}]}, {"point": "saddle 3", "what": "Between the two ends of its descents, H17 moves from O7 to O9 and H21 moves from O9 to Si5.", "unstable_mode_per_cm": "533i", "that_mode_mostly_changes": ["O9–H17", "O7–H17"], "free_energy_at_25_C_kJ_per_mol": {"ωB97M-V": 33.0, "PBE0-D3(BJ)": 38.4, "r²SCAN-D4": 23.6, "LC-ωPBE-D3(BJ)": 54.5, "CCSD(T)": 48.1, "ωB97M-V in C-PCM": 26.4}, "energy_without_thermal_terms_by_ωB97M-V_kJ_per_mol": -24.9, "centre": "Si2", "centre's_charge": 1.66, "centre's_neighbours": [{"atoms": "Si2–Si5", "group": "SiH₃, which leaves", "length_ang": 6.054, "bond_order": 0, "charge": -0.22}, {"atoms": "Si2–F1", "group": "F", "length_ang": 1.716, "bond_order": 0.48, "charge": -0.66, "hydrogen_bonds_accepted": 0, "angle_from_the_leaving_atom": 85}, {"atoms": "Si2–F3", "group": "F", "length_ang": 1.647, "bond_order": 0.59, "charge": -0.6, "hydrogen_bonds_accepted": 0, "angle_from_the_leaving_atom": 114}, {"atoms": "Si2–Si4", "group": "SiH₃", "length_ang": 2.346, "bond_order": 0.89, "charge": 0.27, "angle_from_the_leaving_atom": 125}, {"atoms": "Si2–F6", "group": "F", "length_ang": 1.711, "bond_order": 0.49, "charge": -0.66, "hydrogen_bonds_accepted": 0, "angle_from_the_leaving_atom": 92}, {"atoms": "Si2–O7", "group": "OH₂", "length_ang": 1.71, "bond_order": 0.61, "charge": -0.77, "hydrogen_bonds_accepted": 0, "angle_from_the_leaving_atom": 3}], "other_changing_bonds": [{"atoms": "Si5–H21", "length_ang": 2.166, "bond_order": 0.27}, {"atoms": "O7–H17", "length_ang": 1.169, "bond_order": 0.45}, {"atoms": "O9–H17", "length_ang": 1.247, "bond_order": 0.38}, {"atoms": "O9–H21", "length_ang": 1.051, "bond_order": 0.62}]}, "the products' complex"], "barrier_at_25_C_kJ_per_mol": {"ωB97M-V": 57.2, "PBE0-D3(BJ)": 64.5, "r²SCAN-D4": 59.2, "LC-ωPBE-D3(BJ)": 77.4, "CCSD(T)": 60.4, "ωB97M-V in C-PCM": 54.6}}, "net_reaction": {"about": "That bond's reaction with the neutral reagent, between separate molecules in the continuum with no explicit water, each at 1 mol/L but for water, which is pure. Against eight measured equilibria, ωB97M-V's net reactions are 28 kJ/mol (109%) too favourable for the four in which HF replaces a borate's OH, and 6 (47%) off on average for the rest. Against the NBS tables (Wagman et al., J. Phys. Chem. Ref. Data 11, Suppl. 2, 1982), ωB97M-V in SMD hydrates a lone HF 14 kJ/mol (43%) too weakly, and a water 4 kJ/mol (16%) too strongly, which by itself makes the side with HF too high.", "smiles": "F + F[Si](F)([SiH3])[SiH3] >> F[Si](F)(F)[SiH3] + [SiH4]", "free_energy_at_25_C_kJ_per_mol": {"ωB97M-V": -158.3, "PBE0-D3(BJ)": -135.7, "r²SCAN-D4": -154.2, "LC-ωPBE-D3(BJ)": -142.3, "CCSD(T)": -155.2, "ωB97M-V in C-PCM": -159.9}, "energy_without_thermal_terms_by_ωB97M-V_kJ_per_mol": -152.3}, "other_saddles_or_held_points": {"about": "These are the structures' own B3LYP-D4 energies, with no thermal terms, above the reactants' complex. None is on the paths above.", "list": [{"between": ["intermediate 3", "an adduct"], "is_a_saddle": true, "energy_kJ_per_mol": 56.2, "changing_bonds_ang": ["Si–Si 3.10"]}, {"between": ["the products' complex", "an adduct"], "is_a_saddle": true, "energy_kJ_per_mol": 58.2, "changing_bonds_ang": ["Si–Si 3.29", "Si–H 2.59"]}, {"between": ["the products' complex", "intermediate 1"], "is_a_saddle": true, "energy_kJ_per_mol": 68.9, "changing_bonds_ang": ["Si–Si 3.27", "Si–O 2.01", "Si–H 2.61"]}]}, "starts_in_the_search": 7414, "series": ["Si–SiH₃, with F or SiH₃ on the centre, in which what changes is the number of SiH₃ groups on the centre", "Si(SiH₃)–SiH₃, with H or F on the centre, in which what changes is the number of F groups on the centre", "Si(SiH₃)–SiH₃, with OH or F on the centre, in which what changes is the number of F groups on the centre", "MF₂ with two M′H₃ groups, one of which leaves, in which what changes is the elements M and M′", "Si(SiH₃)F₂–SiH₃ with each etchant"], "structures_ang": {"the separate cluster": ["F 0.910 0.989 1.767", "Si 0.670 0.075 0.439", "F 2.112 -0.649 0.212", "Si 0.292 1.518 -1.384", "Si -0.909 -1.588 0.980", "H 1.452 2.432 -1.536", "H -0.944 2.298 -1.127", "H 0.124 0.700 -2.611", "H -2.196 -0.929 1.316", "H -0.420 -2.374 2.141", "H -1.090 -2.474 -0.197"], "the reactants' complex": ["F 1.471 1.466 -0.595", "Si 1.540 0.695 0.850", "F 3.173 0.771 1.093", "Si 0.629 2.028 2.556", "Si 1.080 -1.596 0.626", "F -1.731 0.010 -1.944", "O -0.989 0.678 0.397", "O 0.540 0.337 -3.184", "O -2.416 -2.480 -1.668", "H -0.410 1.261 3.287", "H 1.685 2.432 3.523", "H 0.024 3.252 1.974", "H 0.560 -1.886 -0.732", "H 0.071 -1.993 1.640", "H 2.313 -2.400 0.848", "H -1.566 0.197 1.008", "H -1.292 0.410 -0.527", "H 1.089 0.726 -2.485", "H -0.340 0.200 -2.737", "H -2.173 -1.521 -1.795", "H -3.259 -2.587 -2.133"], "held point 1": ["F -0.927 -2.125 -2.075", "Si -1.273 -1.721 -0.532", "F -2.429 -2.810 -0.136", "Si -2.314 0.391 -0.534", "Si 0.594 -2.220 0.809", "F 0.639 0.800 0.317", "O 1.310 0.431 -2.161", "O 2.883 0.827 1.642", "O 0.007 3.293 0.714", "H -2.338 0.951 0.838", "H -3.720 0.188 -0.981", "H -1.650 1.317 -1.479", "H 1.863 -1.837 0.151", "H 0.598 -3.697 1.009", "H 0.458 -1.575 2.136", "H 0.573 0.782 -2.680", "H 1.047 0.591 -1.212", "H 3.337 -0.002 1.435", "H 2.030 0.783 1.129", "H 0.214 2.330 0.565", "H -0.902 3.301 1.045"], "intermediate 1": ["F 0.959 1.963 1.602", "Si -0.291 1.115 0.740", "F 0.392 1.598 -0.706", "Si -2.014 2.467 1.605", "Si 0.476 -0.914 1.658", "F -1.554 0.275 -0.212", "O 2.744 0.259 -1.644", "O -1.086 -1.678 -2.013", "O 1.590 -2.263 -1.857", "H -2.979 1.630 2.375", "H -2.789 3.107 0.503", "H -1.552 3.553 2.514", "H 1.950 -1.057 1.498", "H 0.206 -0.921 3.126", "H -0.160 -2.136 1.093", "H 2.000 0.807 -1.342", "H 1.710 -2.811 -1.067", "H -1.301 -1.321 -2.888", "H -1.279 -0.946 -1.385", "H 0.618 -2.081 -1.898", "H 2.361 -0.648 -1.701"], "held point 2": ["F 1.189 -0.751 2.596", "Si 0.013 -0.580 1.492", "F 0.512 -1.568 0.332", "Si -0.384 1.701 1.249", "Si 2.691 1.205 -0.564", "F -1.207 -1.354 2.208", "O -0.081 0.344 -2.324", "O -2.411 -3.251 -0.563", "O -1.879 -0.537 -0.486", "H 0.791 2.444 1.760", "H -1.536 1.964 2.160", "H -0.752 2.120 -0.114", "H 3.131 2.661 -0.416", "H 3.216 0.722 0.785", "H 3.882 0.734 -1.399", "H 0.712 0.602 -1.765", "H 0.247 -0.370 -2.894", "H -1.949 -3.613 0.207", "H -2.217 -2.285 -0.535", "H -1.302 -0.218 -1.229", "H -2.665 0.029 -0.499"], "intermediate 2": ["F 2.629 -0.197 1.649", "Si 1.108 0.362 1.607", "F 1.228 1.609 0.604", "Si -0.405 -1.359 1.240", "Si 1.785 -1.646 -1.569", "F 1.014 1.005 3.086", "O -2.491 1.516 -0.787", "O -0.294 0.876 -2.263", "O -1.345 1.511 1.685", "H -1.319 -1.071 0.119", "H -1.195 -1.489 2.497", "H 0.325 -2.631 1.028", "H 1.136 -2.959 -2.007", "H 2.744 -1.513 -2.754", "H 2.783 -2.247 -0.589", "H -2.774 2.394 -1.086", "H -1.698 1.297 -1.341", "H 0.305 0.163 -1.891", "H 0.289 1.643 -2.376", "H -1.998 1.201 2.330", "H -1.826 1.536 0.818"], "saddle 1": ["F -0.095 0.855 -2.888", "Si -0.437 -0.501 -2.077", "F -1.723 -0.313 -1.116", "Si 1.220 -2.068 -1.590", "Si 0.455 -0.968 2.378", "F -1.236 -1.262 -3.302", "O -1.312 2.087 2.411", "O -1.062 3.038 -0.237", "O 0.476 0.689 -0.419", "H 2.529 -1.383 -1.467", "H 1.286 -3.091 -2.663", "H 0.871 -2.714 -0.302", "H 0.279 -0.644 3.857", "H -0.429 -2.206 2.325", "H 1.802 -1.667 2.475", "H -1.313 2.499 1.518", "H -0.764 1.283 2.286", "H 0.432 0.262 0.522", "H -0.519 2.234 -0.398", "H 1.401 0.962 -0.542", "H -1.860 2.908 -0.772"], "the products' complex": ["F -1.814 -0.082 -0.857", "Si -1.606 0.885 0.624", "F -1.516 1.791 2.079", "Si -1.433 -1.165 1.759", "Si 2.465 0.056 0.998", "F -3.107 1.519 0.332", "O 0.821 1.183 -2.494", "O -0.345 1.743 -0.026", "O -0.004 -1.461 -2.300", "H -1.023 -1.058 3.187", "H -2.752 -1.865 1.744", "H -0.467 -2.083 1.093", "H 2.834 1.416 0.539", "H 1.864 -0.713 -0.115", "H 3.691 -0.644 1.461", "H 0.614 0.221 -2.561", "H 0.370 1.588 -3.251", "H -0.031 1.505 -0.928", "H 1.511 0.144 2.128", "H -0.695 -1.083 -1.712", "H 0.620 -1.897 -1.699"], "saddle 2": ["F 2.163 -1.599 -0.352", "Si 0.722 -1.242 0.307", "F 0.582 -2.454 1.375", "Si -0.943 -1.388 -1.295", "Si -2.383 -0.505 1.732", "F 1.087 0.014 1.243", "O 3.585 1.598 -0.436", "O 1.057 0.950 -1.458", "O -0.881 2.156 0.184", "H -1.583 -0.103 -1.625", "H -1.944 -2.380 -0.830", "H -0.309 -1.934 -2.533", "H -2.347 -1.928 2.272", "H -3.824 -0.522 1.230", "H -2.646 0.203 3.060", "H 3.911 0.817 0.039", "H 4.260 1.769 -1.112", "H 1.943 1.214 -1.126", "H 0.419 1.495 -0.948", "H -1.242 1.326 0.594", "H -1.626 2.516 -0.321"], "intermediate 3": ["F -2.191 0.318 -0.016", "Si -1.579 0.152 -1.531", "F -1.535 1.583 -2.328", "Si -0.795 -1.887 -2.388", "Si 1.251 -1.577 1.134", "F -3.128 -0.185 -2.150", "O 0.103 0.583 -0.865", "O 1.052 1.669 2.907", "O 0.358 2.813 0.519", "H 0.684 -2.012 -2.414", "H -1.307 -2.072 -3.774", "H -1.344 -2.993 -1.558", "H 1.556 -1.063 2.543", "H 0.397 -2.767 1.539", "H 2.564 -2.305 0.900", "H 0.522 -0.163 -0.202", "H 0.598 2.457 1.412", "H 1.228 0.726 2.719", "H 1.882 2.005 3.279", "H -0.495 3.259 0.643", "H 0.178 1.460 -0.367"], "saddle 3": ["F 0.096 2.506 -1.251", "Si 1.439 1.573 -0.732", "F 1.960 2.831 0.194", "Si 2.112 1.358 -2.969", "Si -2.686 -1.930 1.981", "F 2.718 0.599 -0.146", "O 0.331 0.536 0.054", "O 0.947 -1.642 1.367", "O -2.076 0.670 0.195", "H 1.066 0.628 -3.740", "H 2.255 2.700 -3.601", "H 3.396 0.631 -3.161", "H -3.231 -1.870 3.402", "H -3.492 -3.126 1.495", "H -1.405 -2.703 2.314", "H 0.640 -0.281 0.560", "H -0.834 0.631 0.085", "H 0.098 -1.987 1.712", "H 1.491 -1.487 2.156", "H -2.477 0.532 -0.681", "H -2.348 -0.168 0.768"]}, "run_times": ["search by a learned potential (OrbMol-v2) plus a model of solvation, 3 runs (10 to 21 atoms): 17 to 1,129 s each on 16 vCPUs (AMD EPYC, Intel Xeon).", "convergence of saddles, with the descents to their ends, by B3LYP-D4 in C-PCM water, in PySCF, 10 runs (21 atoms): 336 to 609 s each on 8 vCPUs (AMD EPYC, Intel Xeon).", "relaxation of the lowest candidates by B3LYP-D4 in C-PCM water, in PySCF, 5 runs (21 atoms): 275 to 520 s each on 8 vCPUs (AMD EPYC, Intel Xeon).", "vibrations by B3LYP-D4 in C-PCM water, in PySCF, 10 runs (21 atoms): 360 to 516 s each on 16 vCPUs (AMD EPYC, Intel Xeon).", "relaxation of the lowest candidates by B3LYP-D4 in C-PCM water, in PySCF, 5 runs (2 to 11 atoms): 12 to 149 s each on 4 vCPUs (AMD EPYC, Intel Xeon).", "vibrations by B3LYP-D4 in C-PCM water, in PySCF, 5 runs (2 to 11 atoms): 7 to 132 s each on 4 vCPUs (AMD EPYC, Intel Xeon).", "search by a learned potential (OrbMol-v2) plus a model of solvation, 3 runs (2 to 8 atoms): 11 to 22 s each on 4 vCPUs (AMD EPYC).", "def2-TZVPD single points in PySCF, in four functionals in SMD water, and in ωB97M-V also in C-PCM and a vacuum, 15 runs (2 to 21 atoms): 11 to 518 s each on 4 vCPUs (AMD EPYC, Intel Xeon)."]}